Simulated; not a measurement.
{"formula": "PrFeO3", "space_group": "Pnma", "property": "relaxed structure and formation energy", "method": {"name": "r²SCAN+U (U = 2.5 eV on Fe)", "program": "our DFT code", "known_error": "On oxides and halides with a U in our tests, it missed measured formation enthalpies by 0.03 eV per atom and volumes by 1% on average. Its competing phases and elements may have used any of our builds. Put on one zero, their energies agreed within 0.13 meV per atom in nine of ten, but about one magnetic run in fifty ended in another state."}, "notes": ["A learned potential took the relaxation's first steps, and DFT finished it. No distortion of lower symmetry was looked for, except any that an order of spins or orbitals brings, so the crystal may be unstable against one.", "The hull is built from a list of measured and predicted phases of these elements, in the same method. Most of those were relaxed by a learned potential and then loosely by DFT, which in a few left the potential's cell as it was.", "The energies of the metals with a U, and of O₂, F₂ and Cl₂, each have a shift that is fitted to measured formation enthalpies.", "A label such as O1 counts that element's sites, in the structure's order.", "The formation energy is relative to double hcp Pr, Fe's fitted energy and O₂'s fitted energy.", "Pr is calculated as trivalent, with its 4f electrons held in the core, so their moment and levels are left out. Its PAW file is pslibrary's, regenerated with an added f projector that was set by agreement with VASP.", "Holding 4f in the core leaves false steps in formation energy from one lanthanide to the next. In our tests against measurement, and relative to La₂O₃, the sesquioxides in plain r²SCAN are bound too weakly by 0.4 eV for each Pr, 0.25 for Nd and 0.1 for Sm, and too strongly by up to 0.1 for Tb to Er and 0.2 for Tm. Gd's and Lu's, with 4f in the valence, are 0.15 and 0.2 too weak on that scale. The steps are smaller in alloys. The energy above the hull mostly cancels these steps. A frozen 4f shell overstates the lanthanides' contraction. In our r²SCAN tests against measured cells, insulators' volumes were typically 2% too large with Pr or Nd and 1 to 2% too small with Dy to Tm, against 0.5% too large with Y, La or Lu. Pr's filled 4f level can really lie above the anions' bands, and narrow the gap greatly. Pr₂O₃'s measured optical gap is 3.9 eV (quoted by Boust et al., arXiv:2110.00400), while in our test HSE06 gave 5.3 with Pr's 4f shell frozen.", "In our tests on oxides, the gap in r²SCAN with a U missed measured ones by 0.5 eV on average, and was about as often too wide as too narrow.", "r²SCAN+U can choose the wrong magnetic order, or give one to a crystal that really has none."], "values": {"formation_energy_eV_per_atom": -2.782, "energy_above_hull_meV_per_atom": 0, "band_gap_eV": 2.7, "gap_is_direct": true, "least_direct_gap_eV": 2.7, "density_g_per_cm3": 6.73, "volume_Å3_per_atom": 12.09, "magnetic_order_without_4f_moments": "antiferromagnetic", "kind_of_order_is_decided_in_this_method": true, "net_moment_without_4f_moments_μB_per_formula_unit": 0.0, "dimensions_of_bonding": 3, "is_polar": false, "nearest_neighbours_Å": {"Fe–O": 2.01, "Pr–O": 2.39}, "neighbours": {"Pr": "8 O at 2.39 to 2.76 Å [2 more O at 3.17 to 3.22 Å]", "Fe": "6 O (4 at 2.01 and 2 at 2.03 Å) [FeO₆ octahedron]", "O1": "2 Fe at 2.01 Å (153° apart) and 2 Pr at 2.39 and 2.48 Å", "O2": "2 Fe at 2.01 and 2.03 Å (153° apart) and 3 Pr (1 at 2.43, 1 at 2.61 and 1 at 2.76 Å)"}, "shortest_distances_of_other_pairs_Å": {"Pr–Fe": 3.21, "Pr–Pr": 3.85, "Fe–Fe": 3.91}, "lowest_mixture_of_other_formulas": [{"formula": "Pr3Fe5O12", "space_group": "Ia-3d", "share_of_atoms": 0.667, "formation_energy_eV_per_atom": -2.505, "structure_is_from": "the Materials Project"}, {"formula": "Pr3FeO6", "space_group": "Cmc2_1", "share_of_atoms": 0.333, "formation_energy_eV_per_atom": -3.201, "structure_is_by_analogy": true}], "energy_above_that_mixture_meV_per_atom": -45}, "measured": ["Measured at an unlisted temperature: a = 5.578 Å, b = 7.786 Å and c = 5.482 Å (Marezio et al., Acta Crystallographica B 26, 2008, 1970; COD 2107084). The relaxed volume is 1.5% larger. In the measured cell, the relaxed fractional coordinates put every atom within 0.03 Å of its measured place.", "The measured magnetic order of its Fe atoms is antiferromagnetic, in a G-type pattern, at 8 K, by neutron diffraction (quoted by Massa et al., “Low temperature Terahertz Spectroscopy of LaFeO₃, PrFeO₃, ErFeO₃, and LuFeO₃: magnon resonances and ground multiplet transitions”).", "The measured Néel temperature of its Fe atoms is about 703 K (quoted by Massa et al., arXiv:2303.02786, 2023).", "A real order can be non-collinear, or repeat over a longer distance than any of the few arrangements that are calculated.", "Measured: band gap 1.99 eV (powder, diffuse reflectance).", "Measured: density 6.79 g/cm³ (orthorhombic).", "Measured: density 6.82 g/cm³ (single crystal, X-ray density, X-ray diffraction).", "Measured: formation enthalpy -1365 kJ/mol (compiled experimental thermochemistry).", "Measured: formation enthalpy -1365 kJ/mol, or -2.829 eV/atom (compiled experimental thermochemistry).", "Measured: smallest direct gap 2.08 eV (powder, diffuse reflectance).", "Measured: volume 11.90 Å³/atom (diffraction)."], "structure": {"cell": {"a": 5.612, "b": 7.827, "c": 5.503}, "sites": [["Pr", "4c", 0.0463, 0.25, 0.489], ["Fe", "4a", 0, 0, 0], ["O", "4c", 0.4794, 0.25, 0.5824], ["O", "8d", 0.2106, 0.5442, 0.711]], "relaxed_in": "r²SCAN+U (U = 2.5 eV on Fe)", "before_relaxation": {"source": "a measured one from the Crystallography Open Database", "space_group": "Pnma", "cell": {"a": 5.578, "b": 7.786, "c": 5.482}, "sites": [["Pr", "4c", 0.0437, 0.25, 0.491], ["Fe", "4a", 0, 0, 0], ["O", "4c", 0.4788, 0.25, 0.5817], ["O", "8d", 0.2081, 0.5437, 0.7075]]}}, "notes_on_the_results": {"notes": ["Through its 8 O, Pr shares faces with 2 Fe, edges with 4 Pr and 4 Fe, and corners with 6 Pr and 2 Fe. Through its 6 O, Fe shares faces with 2 Pr, edges with 4 Pr, and corners with 2 Pr and 6 Fe (Fe–O–Fe 153°).", "Another structure of this formula, one built by analogy with a form of LaFeO₃, in space group R-3c, lies 13 meV per atom above the crystal.", "The relaxed crystal is itself among the listed phases, one from the Materials Project, and the Materials Project or the COD lists a sample in its space group.", "Occupations of the d shells' natural orbitals, out of 1 for each spin, with U = 2.5 eV on Fe: Fe, majority 1.00 × 3, 0.99 × 2 and minority 0.28 × 2, 0.10, 0.09 × 2.", "The band gap is direct, at the zone-boundary point k = (0, 0.5, 0.5). Here k is in the reciprocal axes of the conventional cell."]}, "run_times": {"relaxation_and_ground_state": ["The learned potential PET-OMat, first guess at the structure, which DFT may not use (20 atoms): 9 s on 4 vCPUs (AMD EPYC).", "Our DFT code, r²SCAN+U single point, 16 runs: from 11 s (20 atoms, 36 k-points, spin-polarised, light settings) to 61 s (40 atoms, 16 k-points, spin-polarised, light settings) on 4 vCPUs (AMD EPYC), summing to 9.1 min.", "Our DFT code, r²SCAN+U single point, 7 runs (spin-polarised): from 8 s (20 atoms, 36 k-points, light settings) to 22 s (40 atoms, 16 k-points, light settings) on 16 vCPUs (AMD EPYC), summing to 1.8 min.", "Our DFT code, r²SCAN+U relaxation, 2 runs (20 atoms, 36 k-points, spin-polarised): 16 s (7 steps) and 16 s (5 steps) on 16 vCPUs (AMD EPYC).", "Our DFT code, r²SCAN+U single point with band energies, 2 runs (20 atoms, 150 k-points, spin-polarised): 20 s (bands at 22 k-points) and 28 s (bands at 94 k-points) on 16 vCPUs (AMD EPYC).", "Together these used 87 vCPU-minutes."]}}